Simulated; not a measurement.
{"step": "Al(CH3CH(CH2)CH3)3Cl* + TiCl3* → Al(CH3CH(CH2)CH3)2Cl* + Ti(CH3CH(CH2)CH3)Cl3*", "abbreviations": {"CH3CH(CH2)CH3": "isobutyl, C4H9"}, "face": "Al₃Ti(110)", "about": "Part of a network of reactions for the thermal atomic layer deposition of Al3Ti on itself. The slab was cut from the crystal at rev-vdW-DF2's lattice (a = 3.833, c = 8.610 Å), and is 8.1 Å thick, with its lowest 57% of atoms held and Al outermost. In rev-vdW-DF2 it had the lowest surface energy of 23 endings of 9 low-index faces that aren't polar, each in its smallest cell, at chemical potentials midway between those of the film's equilibria with its two neighbouring solids. In rev-vdW-DF2's tests of this slab with Cl, CO and an adatom, a finer k-mesh than the energies' moved an energy of adsorption by up to 0.03 eV (1.9%), a wider cell (where the site was the same) by 0.007 eV (0.5%), and more held layers by 0.07 eV (4.5%), where the percentages are of those energies' mean size.", "method": "Plane-wave PAW DFT in our DFT code. rev-vdW-DF2 made the structures and vibrations, from starts that learned potentials proposed, and r²SCAN+rVV10, optB88-vdW and RPBE are single points on those structures. optB88-vdW is close kin to rev-vdW-DF2, so their agreement shows little, and RPBE has no dispersion, so it binds large fragments too weakly. A star marks what is adsorbed. Each fragment is alone in its cell on a clean face, where a film that grows is crowded and rough. Energies are electronic, with no zero-point energy unless they say so. The slab is Al88Ti24, with its lowest 64 atoms held, in a cell of 1.87 nm² by 30 Å, with a dipole correction. Its k-mesh is 2×2 shifted for structures and 2×2 shifted for energies, which are extrapolated from a Gaussian smearing of 0.2 eV. Each energy had a search for lower electronic states. rev-vdW-DF2's also tested for a magnet, and the other methods have spin only where it found one. Wavenumbers are with the slab held still, so by the reduced mass the stretch of a bond to one of its atoms is too low, by up to about half where that atom is much the lighter. Reactants and products are each at their lowest found, and apart, from runs that aren't among those timed here. Atoms count as bonded within 1.22 times the sum of their covalent radii plus 0.1 Å, and hollows of different stacking aren't told apart.", "search": "The learned potential PET-MAD began 18 scans and 40 guesses with the bonds half made, and refined the lowest, which it also tried at 24 other places. Another learned potential climbed from 32 copies of the lowest tops. DFT tried 2 of the lowest paths, and a lower one may exist. Moves between sites and conformers are taken to be faster than the step. One calculator jumped between all these structures, which is the likely cause of any warning on its trajectory's energy.", "known_errors": ["Against 15 barriers of small molecules on Ru, Rh, Ir and NiAl, derived from measurements (three are those of functionals that match molecular beams, one of them RPBE), the mean absolute error was 0.41 eV (46% of the mean size) in rev-vdW-DF2, 0.50 (55%) in r²SCAN+rVV10, 0.35 (39%) in optB88-vdW and 0.16 (18%) in RPBE. On average rev-vdW-DF2 put the 7 from the gas 0.56 eV (77%) too low, the 5 splittings on the surface 0.29 eV (31%) too low and the 3 recombinations 0.28 eV (22%) too high. In rev-vdW-DF2, 29 differences between them of over 0.2 eV (0.87 on average) were 58% off, and 86% had the right sign. So rev-vdW-DF2 missed our pass mark (0.2 eV and 25%, with differences under 50% off and 85% right in sign). RPBE met it. Trends between faces are barely tested. No measured case had a halogen, a precursor or a large ligand, or was on Mo or a silicide.", "In all 26 whole reactions that were checked against tabulated enthalpies (of metal halides, carbonyls and RuO₄), all four methods put the way from the gaseous precursor to the film too far uphill, by a mean 1.6 to 1.9 eV a molecule (47% to 57% of the mean size). Their spread doesn't show this error, and how it's shared among the steps is unknown.", "A random 162 steps were searched again on PET-MAD alone, about three times as hard and from another seed. In rev-vdW-DF2 its top was over 0.1 eV lower (about 14% of a typical barrier) in 24, and that much higher in 11. Only 10 of the lower ones were converged saddles that lead to the products, and those were at most 0.5 eV lower.", "As a test of the program alone, VASP made r²SCAN+rVV10 single points on the same structures for 1099 steps of smaller fragments without spin. Its barriers differed from our DFT code's by a mean 0.004 eV (0.6% of their mean size), and by at most 0.03."], "outcome": "On the lowest proposed path DFT couldn't converge this step's saddle, so the barrier is only an estimate, which may be too high or too low. The top is no stationary point: DFT relaxed it with its reacting coordinates held where PET-MAD's path was highest, and with springs on any other bond within the adsorbate that was about to part. ", "reaction_energy_eV": {"rev-vdW-DF2": -0.66, "r²SCAN+rVV10": -0.68, "optB88-vdW": -0.47, "RPBE": -0.15, "range": "0.53 eV, 108% of their mean size (0.21 eV without RPBE)", "signs": "agree"}, "in_rev-vdW-DF2": {"apart": {"Al(CH3CH(CH2)CH3)3Cl*": "Cl to 1 Al", "TiCl3*": "Ti to 4 Al and 1 Ti; Cl to 1 Al (×3)", "Al(CH3CH(CH2)CH3)2Cl*": "Al to 3 Al and 1 Ti; C to 1 Al; Cl to 1 Al", "Ti(CH3CH(CH2)CH3)Cl3*": "Ti to 4 Al and 1 Ti; C to 1 Al; Cl to 1 Al (×3)"}, "at_the_top": {"bonds_to_the_slab_Å": {"Cl41–Al(s)": [2.82], "Ti42–Ti(s)": [2.99], "Ti42–Al(s)": [3.02, 3.08, 3.09, 3.12], "Cl43–Al(s)": [2.32], "Cl44–Al(s)": [2.35], "Cl45–Al(s)": [2.33]}, "own_bonds_Å": {"C2–C5": 1.53, "C5–C7": 1.53, "C5–C11": 1.53, "Al1–C15": 1.97, "C15–C18": 1.54, "C18–C20": 1.53, "C18–C24": 1.53, "Al1–C28": 1.97, "C28–C31": 1.54, "C31–C33": 1.53, "C31–C37": 1.53, "Al1–Cl41": 2.17, "C2–Ti42": 2.22, "C5–Ti42": 2.65, "Ti42–Cl43": 2.47, "Ti42–Cl44": 2.48, "Ti42–Cl45": 2.45}, "bader_charge_e": -1.47, "bader_charges_e": {"Al1": 2.2, "C2": -0.42, "C5": 0.04, "C7": 0.03, "C11": 0.03, "C15": -0.69, "C18": 0.1, "C20": 0.02, "C24": 0.01, "C28": -0.69, "C31": 0.1, "C33": 0.02, "C37": 0.01, "Cl41": -0.86, "Ti42": 1.38, "Cl43": -0.77, "Cl44": -0.77, "Cl45": -0.77}, "work_function_eV": {"clean": 4.31, "with_it": 3.91}, "d_band_centre_of_the_bonded_atoms_when_clean_eV": 1.23, "largest_move_of_a_slab_atom_Å": 0.11, "wavenumbers_cm-1": "34i 23 33 37 40 47 48 55 60 65 70 79 93 102 103 109 116 128 135 138 152 157 166 171 184 192 198 202 207 231 232 237 244 256 269 278 281 287 331 333 341 363 366 378 393 413 477 497 508 573 595 599 619 649 781 791 792 855 894 898 898 935 940 942 945 949 951 963 997 1009 1013 1025 1084 1146 1163 1165 1166 1168 1175 1185 1191 1229 1299 1304 1320 1321 1343 1344 1348 1359 1361 1362 1378 1380 1385 1400 1427 1429 1432 1433 1437 1440 1444 1447 1450 1451 1454 1462 2594 2866 2874 2879 2885 2915 2920 2928 2936 2939 2945 2949 2952 2956 2972 2975 2992 2995 2997 2999 3001 3002 3007 3016 3018 3052 3054", "structure_Å": "Al1 0.00 0.00 4.44; C2 -2.86 0.27 3.09; H3 -2.25 -0.64 2.95; H4 -2.27 1.19 3.01; C5 -3.81 0.24 4.29; H6 -4.88 0.16 3.92; C7 -3.66 -0.98 5.22; H8 -4.50 -1.03 5.92; H9 -3.61 -1.92 4.67; H10 -2.74 -0.88 5.81; C11 -3.79 1.51 5.15; H12 -2.90 1.51 5.79; H13 -3.79 2.43 4.55; H14 -4.67 1.54 5.82; C15 0.05 1.67 5.50; H16 0.80 1.43 6.28; H17 -0.90 1.74 6.06; C18 0.39 3.04 4.88; H19 0.28 3.79 5.69; C20 1.84 3.11 4.40; H21 2.02 2.40 3.57; H22 2.54 2.86 5.20; H23 2.08 4.12 4.03; C24 -0.58 3.44 3.76; H25 -0.36 4.45 3.40; H26 -0.50 2.75 2.90; H27 -1.63 3.43 4.11; C28 0.04 -1.75 5.35; H29 -0.86 -1.82 5.99; H30 0.87 -1.61 6.06; C31 0.23 -3.09 4.61; H32 0.15 -3.90 5.36; C33 1.62 -3.21 3.98; H34 1.78 -2.45 3.19; H35 1.76 -4.20 3.52; H36 2.42 -3.07 4.73; C37 -0.86 -3.33 3.56; H38 -1.87 -3.28 4.00; H39 -0.75 -4.32 3.09; H40 -0.80 -2.59 2.74; Cl41 0.91 0.11 2.47; Ti42 -4.65 0.14 1.78; Cl43 -4.56 -2.27 2.33; Cl44 -7.04 -0.15 2.39; Cl45 -5.00 2.51 2.32; Al(s) -0.19 -0.68 0.00; Ti(s) -4.73 0.15 -1.21; Al(s) -7.16 -0.62 0.09; Al(s) -2.33 0.96 0.03; Al(s) -4.98 -2.38 0.04; Al(s) -4.50 2.69 0.06"}}, "notes": ["Whatever has over nine atoms other than H is in a wider cell than the rest. Each energy is taken against its own cell's clean slab."], "doubts": ["Some of these results are doubtful; see the notes after them."], "notes_on_the_results": {"doubts": ["TiCl3* has a moment in r²SCAN+rVV10 that differs from rev-vdW-DF2's by over 2 μB, so that energy may include the slab's own magnetism."]}, "run_times": ["a search for a fragment's poses with the learned potential PET-MAD (153 atoms): 1,207 s on 16 vCPUs (AMD EPYC).", "a search for a step's saddles with the learned potential PET-MAD (157 atoms): 4,363 s on 16 vCPUs (Intel Xeon).", "rev-vdW-DF2 search for a saddle and its ends in our DFT code, with the learned potential PET-MAD choosing the steps, 2 runs (157 atoms): 695 to 4,454 s each on 16 vCPUs (AMD EPYC, Intel Xeon).", "rev-vdW-DF2 relaxation of a slab in our DFT code (112 atoms): 39 s on 16 vCPUs (AMD EPYC).", "rev-vdW-DF2 single point on a slab in our DFT code, with a search for lower electronic states, 3 runs (112 to 157 atoms): 28 to 284 s each on 16 vCPUs (AMD EPYC).", "r²SCAN+rVV10 single point on a slab in our DFT code, with a search for lower electronic states, 2 runs (112 to 157 atoms): 76 to 238 s each on 16 vCPUs (AMD EPYC, Intel Xeon).", "optB88-vdW single point on a slab in our DFT code, with a search for lower electronic states, 2 runs (112 to 157 atoms): 32 to 199 s each on 16 vCPUs (AMD EPYC, Intel Xeon).", "RPBE single point on a slab in our DFT code, with a search for lower electronic states, 2 runs (112 to 157 atoms): 31 to 61 s each on 16 vCPUs (AMD EPYC).", "searches for saddles and their ends with a learned potential, and not DFT (157 atoms): 38 s on one shared H100.", "rev-vdW-DF2 force constants of an adsorbate by finite differences in our DFT code, 8 runs (157 atoms): 881 to 3,852 s each on 16 vCPUs (AMD EPYC, Intel Xeon)."]}